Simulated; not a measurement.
{"formula": "BiMnSe2Br", "space_group": "Pnma", "property": "Bader charges", "method": {"name": "r²SCAN+rVV10, with Bader's analysis of the density", "program": "our DFT code", "known_error": "In our tests on over 100 crystals, our DFT code's and VASP's mean charges of an element differed by 0.01 e in the median, and by about 0.3 e at most, in perchlorates, where our DFT code's match a calculation with all the electrons."}, "notes": ["A Bader charge is not an oxidation state: in a salt it's usually smaller, and in an alloy it also counts how the atoms share the space.", "Our own script averages the atoms' charges, and gives any maximum of the density on a bond between two like atoms of a non-metal or metalloid to those atoms.", "The values leave out spin–orbit coupling.", "The remaining notes are on the crystal's structure and ground state.", "Without spin–orbit coupling, the gap in r²SCAN+rVV10 of a compound of Pb, Bi or Po can be far wider than the real one, as it is in PbTe and Bi₂Te₃.", "With spin–orbit coupling a gap in r²SCAN+rVV10 is usually too narrow, so it needn't be nearer the real one than the gap without.", "r²SCAN+rVV10 can choose the wrong magnetic order, or give one to a crystal that really has none."], "caution": "The crystal's structure or ground state is in some doubt; see the notes after the results.", "values": {"mean_charges_e": {"Bi": 1.16, "Mn": 1.23, "Se": -0.85, "Br": -0.69}, "mean_basin_volumes_Å3": {"Bi": 24.4, "Mn": 12.5, "Se": 29.2, "Br": 32.3}}, "structure": {"cell": {"a": 9.868, "b": 4.022, "c": 12.853}, "sites": [["Bi", "4c", 0.1968, 0.25, 0.0318], ["Mn", "4c", 0.4943, 0.25, 0.76], ["Se", "4c", 0.2487, 0.25, 0.6792], ["Se", "4c", 0.445, 0.25, 0.3814], ["Br", "4c", 0.067, 0.25, 0.3897]], "relaxed_in": "r²SCAN+rVV10", "starting_structure": "a calculated one from the Open Quantum Materials Database"}, "ground_state": {"method": "r²SCAN+rVV10", "program": "our DFT code", "energy_above_hull_meV_per_atom": 0, "magnetic_order": "antiferromagnetic"}, "notes_on_the_results": {"notes": ["The remaining notes are on the crystal's structure and ground state.", "The ground state's band edges weren't searched for again with spin–orbit coupling, so its gap with that may be too wide."]}, "run_times": {"this_property": ["Our DFT code, r²SCAN+rVV10 single point with Bader charges (40 atoms, 54 k-points, spin-polarised): 2.5 min on 16 vCPUs (AMD EPYC)."]}}